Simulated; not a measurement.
{"material": "TiRe on Si(001)", "family": "metallic compounds on silicon and germanium", "design": {"semiconductor": "Si", "face": "(001)", "contact": "TiRe"}, "name": "TiRe on Si(001)", "semiconductor": "Si", "semiconductor_face": "(001)", "contact": "TiRe", "contact_structure": "relaxed from COD 1523516", "contact_space_group": "Pm-3m", "spin": "none, so any magnetic order is left out", "terminating_element": null, "segregated_element": null, "method": "Periodic cells of alternating semiconductor and contact, each with two interfaces and its own orientation of the contact, which takes the strain. The learned potential PET-MAD chose each cell's endings and arrangement. Our DFT code then relaxed all but the semiconductor's middle in r²SCAN (PAW, 480 eV). A barrier joins r²SCAN's Fermi level to the bulk's HSE06 band edges through the electrostatic potential in that middle, with spin–orbit coupling in the valence edge. It and the interface energy are means of the cell's two interfaces. The interface energy is against the bulk semiconductor and the strained contact, whose strain energy is the learned potential's, at the chemical potentials given, which are in the middle of any range that is left free, and against the pure element for any added atoms. That with no reservoir has each cell at the potentials that favour it least, of those that the two crystals allow. A relaxation has settled once its forces are under 0.12 eV/Å and the next step promises under 0.03 eV, or once they are under 0.35 eV/Å and two steps have gained under 0.03 eV.", "check_against_measurements": {"summary": "This method failed its comparison with measurements on such contacts. Against published barriers of 12 compound contacts on Si and Ge, half of them sputtered nitrides and most with one reading, it was 0.30 eV off (root mean square). The difference between two contacts was 0.36 eV off, which is worse than the 0.26 eV of predicting none, and had the right sign in only 7 of 18 pairs that differ by 0.2 eV or more. Three of the nitrides, including the worst miss, had an amorphous layer at the interface, which the calculation lacks, but it fails without them too. SiGe and interface energies are unchecked. So these values are this method's, and aren't known to be a real contact's.", "properties": {}}, "notes": ["every interface is clean and at 0 K; the search lets the outer 3 to 4 Å of each crystal mix, which for a reactive metal can take up most or all of the contact, as that may be only 11 Å thick", "the search is short and can miss the lowest arrangement, and the barriers have no image lowering or band bending", "the k-mesh is shifted to leave out the zone's centre, so states at a band's very edge aren't sampled; a negative barrier means that the Fermi level lies in the band, and its size is rough", "VASP supplied the band edges' small steps from the k-mesh to the true extrema, and the spin–orbit shift"], "caution": "Some of these results are doubtful; see the notes after them.", "electron_barrier_eV": 0.22, "hole_barrier_eV": 0.9, "hse06_band_gap_eV": 1.12, "interface_energy_J_per_m2": 0.38, "interface_energy_with_no_reservoir_J_per_m2": 0.75, "values_are": "means over the cells", "cells_without_a_result": 0, "barrier_standard_error_eV": 0.1, "barrier_standard_error_is": "from the 0.14 eV by which such a contact's cells usually scatter", "chemical_potentials_against_the_elements_eV": {"Si": 0.0, "Ti": -0.44, "Re": -0.44}, "cells": [{"contact_face": "(100)", "contact_strains_percent": [-2.0, -2.0], "area_angstrom2": 74.0, "formula": "Re32Si94Ti41", "electron_barrier_eV": 0.25, "hole_barrier_eV": 0.87, "interface_energy_J_per_m2": 0.46, "depth_of_the_deepest_atom_whose_bonding_differs_from_the_bulks_angstrom": 4.1, "k_mesh": [4, 4, 1], "largest_force_eV_per_angstrom": 0.098, "relaxation_settled": true, "thickest_mixed_layer_angstrom": 3.1, "contact_atoms": 73, "contact_atoms_over_3.6_angstrom_from_the_semiconductors": 37, "structure_from_the_learned_potential": {"lattice_angstrom": [[3.846, 7.693, 0.0], [-7.693, 3.846, 0.0], [-3.299, 0.177, 39.076]], "species": ["Ti", "Ti", "Ti", "Ti", "Ti", "Ti", "Ti", "Ti", "Re", "Re", "Re", "Re", "Re", "Re", "Re", "Re", "Si", "Si", "Ti", "Ti", "Ti", "Ti", "Ti", "Ti", "Si", "Si", "Si", "Ti", "Ti", "Si", "Si", "Si", "Si", "Si", "Si", "Si", "Si", "Si", "Si", "Si", "Si", "Si", "Si", "Si", "Si", "Si", "Si", "Si", "Si", "Si", "Si", "Si", "Si", "Si", "Si", "Si", "Si", "Si", "Si", "Si", "Si", "Si", "Si", "Si", "Si", "Si", "Si", "Si", "Si", "Si", "Si", "Si", "Si", "Si", "Si", "Si", "Si", "Si", "Si", "Si", "Si", "Si", "Si", "Si", "Si", "Si", "Si", "Si", "Si", "Si", "Si", "Si", "Si", "Si", "Si", "Si", "Si", "Si", "Si", "Si", "Si", "Si", "Si", "Si", "Si", "Si", "Si", "Si", "Si", "Ti", "Si", "Si", "Si", "Ti", "Si", "Si", "Si", "Si", "Si", "Ti", "Ti", "Ti", "Ti", "Ti", "Ti", "Ti", "Si", "Re", "Re", "Re", "Re", "Re", "Re", "Re", "Re", "Ti", "Ti", "Ti", "Ti", "Ti", "Ti", "Ti", "Ti", "Re", "Re", "Re", "Re", "Re", "Re", "Re", "Re", "Ti", "Ti", "Ti", "Ti", "Ti", "Ti", "Ti", "Ti", "Re", "Re", "Re", "Re", "Re", "Re", "Re", "Re"], "cartesian_positions_angstrom": [[-5.484, 4.881, -17.211], [-1.598, 2.941, -17.167], [1.247, 3.935, -17.166], [-2.628, 5.85, -17.165], [3.195, 7.775, -17.154], [-0.657, 9.65, -17.152], [-3.568, 8.714, -17.145], [0.278, 6.806, -17.121], [-3.498, 3.871, -15.658], [-0.749, 4.873, -15.585], [-2.553, 10.59, -15.581], [2.205, 5.882, -15.56], [-4.576, 6.802, -15.52], [0.35, 2.056, -15.505], [1.302, 8.718, -15.473], [-1.683, 7.719, -15.427], [-5.388, 4.771, -14.459], [1.173, 4.107, -14.249], [3.406, 7.795, -14.07], [-0.565, 9.707, -14.03], [-3.737, 8.725, -13.998], [0.227, 6.659, -13.994], [-2.847, 5.635, -13.934], [-1.469, 3.055, -13.843], [1.51, 8.578, -12.85], [-1.823, 7.694, -12.815], [-6.056, 3.267, -12.667], [-6.014, 6.19, -12.484], [1.965, 5.781, -12.0], [-3.686, 3.717, -11.897], [-0.143, 3.969, -11.739], [-3.927, 7.68, -11.599], [3.631, 7.812, -11.43], [-0.046, 7.688, -11.345], [-3.881, 5.66, -10.371], [0.034, 2.099, -10.175], [-3.81, 2.033, -10.184], [-3.85, 9.606, -10.16], [0.018, 5.676, -10.126], [-1.981, 5.754, -8.903], [-5.728, 5.751, -8.862], [-1.903, 1.963, -8.834], [-1.901, 9.652, -8.844], [1.939, 5.735, -8.771], [-1.929, 7.689, -7.527], [1.926, 7.715, -7.487], [-1.93, 3.869, -7.476], [-5.781, 3.856, -7.471], [-5.742, 7.644, -7.46], [-0.007, 7.692, -6.138], [-3.852, 3.849, -6.117], [-3.824, 7.691, -6.118], [-7.7, 3.85, -6.116], [0.005, 3.847, -6.124], [0.0, 9.616, -4.76], [-3.846, 5.77, -4.76], [-3.846, 9.616, -4.76], [0.0, 1.923, -4.76], [0.0, 5.77, -4.76], [1.923, 5.77, -3.4], [-1.923, 1.923, -3.4], [-1.923, 5.77, -3.4], [-1.923, 9.616, -3.4], [-5.77, 5.77, -3.4], [1.923, 7.693, -2.04], [-1.923, 3.846, -2.04], [-1.923, 7.693, -2.04], [-5.77, 3.846, -2.04], [-5.77, 7.693, -2.04], [-3.846, 7.693, -0.68], [-7.693, 3.846, -0.68], [0.0, 3.846, -0.68], [0.0, 7.693, -0.68], [-3.846, 3.846, -0.68], [-3.846, 9.616, 0.68], [0.0, 1.923, 0.68], [0.0, 5.77, 0.68], [0.0, 9.616, 0.68], [-3.846, 5.77, 0.68], [-1.923, 5.77, 2.04], [-1.923, 9.616, 2.04], [-5.77, 5.77, 2.04], [1.923, 5.77, 2.04], [-1.923, 1.923, 2.04], [-1.923, 7.693, 3.4], [-5.77, 3.846, 3.4], [-5.77, 7.693, 3.4], [1.923, 7.693, 3.4], [-1.923, 3.846, 3.4], [0.0, 3.846, 4.76], [0.0, 7.693, 4.76], [-3.846, 3.846, 4.76], [-3.846, 7.693, 4.76], [-3.846, 11.539, 4.76], [0.03, 5.755, 6.125], [0.039, 9.624, 6.09], [-3.848, 5.767, 6.122], [-3.915, 9.603, 6.103], [-0.017, 1.952, 6.17], [-1.934, 9.676, 7.327], [-1.908, 5.668, 7.454], [1.906, 5.674, 7.54], [-1.962, 1.972, 7.548], [-5.745, 5.819, 7.538], [-1.928, 7.728, 8.541], [2.111, 7.648, 8.774], [-5.789, 3.821, 8.777], [-2.058, 3.843, 9.046], [1.763, 3.812, 9.075], [-3.55, 6.098, 9.648], [0.034, 7.687, 9.848], [-7.566, 3.854, 10.324], [-0.178, 3.358, 10.486], [-1.981, 9.193, 10.617], [-4.316, 3.945, 10.572], [-1.221, 6.06, 11.015], [-4.627, 8.026, 11.044], [-3.144, 2.036, 11.196], [1.869, 7.035, 11.368], [-5.731, 5.802, 12.274], [-2.184, 4.121, 12.34], [0.844, 4.954, 12.37], [-0.954, 1.38, 12.392], [-3.821, 9.993, 12.487], [-0.176, 7.913, 12.543], [-3.0, 6.994, 12.562], [-5.02, 3.113, 12.792], [-4.947, 7.924, 13.925], [-0.095, 3.147, 13.955], [-1.089, 5.969, 13.934], [-3.007, 2.192, 13.941], [1.828, 6.99, 13.947], [-3.987, 5.044, 14.019], [-2.06, 8.904, 14.036], [-6.857, 4.16, 14.074], [0.844, 5.044, 15.538], [-2.06, 4.096, 15.571], [-5.882, 6.023, 15.589], [-1.095, 1.24, 15.586], [-0.117, 7.934, 15.585], [-3.98, 9.874, 15.596], [-3.016, 6.986, 15.615], [-4.934, 3.126, 15.634], [-2.05, 8.894, 17.171], [-1.079, 6.012, 17.14], [1.794, 6.975, 17.141], [-4.938, 7.948, 17.154], [-3.968, 5.06, 17.171], [-3.008, 2.17, 17.153], [-0.125, 3.144, 17.149], [-6.865, 4.101, 17.176], [-3.009, 6.982, 18.765], [-2.046, 4.102, 18.746], [0.836, 5.057, 18.744], [-5.896, 6.022, 18.754], [-4.93, 3.131, 18.759], [-0.121, 7.935, 18.751], [-1.088, 1.212, 18.745], [-3.974, 9.862, 18.762], [-2.041, 8.891, 20.366], [-1.088, 6.028, 20.353], [1.8, 6.963, 20.35], [-4.936, 7.936, 20.369], [-3.973, 5.068, 20.346], [-3.004, 2.173, 20.339], [-0.132, 3.144, 20.339], [-6.852, 4.081, 20.338]]}, "structure_relaxed_in_r2scan": {"lattice_angstrom": [[3.846, 7.693, 0.0], [-7.693, 3.846, 0.0], [-3.276, 0.056, 39.135]], "species": ["Ti", "Ti", "Ti", "Ti", "Ti", "Ti", "Ti", "Ti", "Re", "Re", "Re", "Re", "Re", "Re", "Re", "Re", "Si", "Si", "Ti", "Ti", "Ti", "Ti", "Ti", "Ti", "Si", "Si", "Si", "Ti", "Ti", "Si", "Si", "Si", "Si", "Si", "Si", "Si", "Si", "Si", "Si", "Si", "Si", "Si", "Si", "Si", "Si", "Si", "Si", "Si", "Si", "Si", "Si", "Si", "Si", "Si", "Si", "Si", "Si", "Si", "Si", "Si", "Si", "Si", "Si", "Si", "Si", "Si", "Si", "Si", "Si", "Si", "Si", "Si", "Si", "Si", "Si", "Si", "Si", "Si", "Si", "Si", "Si", "Si", "Si", "Si", "Si", "Si", "Si", "Si", "Si", "Si", "Si", "Si", "Si", "Si", "Si", "Si", "Si", "Si", "Si", "Si", "Si", "Si", "Si", "Si", "Si", "Si", "Si", "Si", "Si", "Ti", "Si", "Si", "Si", "Ti", "Si", "Si", "Si", "Si", "Si", "Ti", "Ti", "Ti", "Ti", "Ti", "Ti", "Ti", "Si", "Re", "Re", "Re", "Re", "Re", "Re", "Re", "Re", "Ti", "Ti", "Ti", "Ti", "Ti", "Ti", "Ti", "Ti", "Re", "Re", "Re", "Re", "Re", "Re", "Re", "Re", "Ti", "Ti", "Ti", "Ti", "Ti", "Ti", "Ti", "Ti", "Re", "Re", "Re", "Re", "Re", "Re", "Re", "Re"], "cartesian_positions_angstrom": [[-5.494, 4.993, -17.21], [-1.612, 3.056, -17.196], [1.24, 4.053, -17.174], [-2.615, 5.975, -17.198], [3.173, 7.898, -17.193], [-0.665, 9.77, -17.188], [-3.567, 8.829, -17.191], [0.268, 6.931, -17.176], [-3.503, 3.996, -15.661], [-0.759, 4.995, -15.593], [-2.57, 10.699, -15.613], [2.205, 6.004, -15.602], [-4.574, 6.909, -15.541], [0.34, 2.18, -15.507], [1.288, 8.848, -15.46], [-1.685, 7.86, -15.454], [-5.415, 4.877, -14.453], [1.186, 4.236, -14.272], [3.421, 7.907, -14.106], [-0.551, 9.886, -14.03], [-3.768, 8.835, -14.035], [0.228, 6.78, -14.054], [-2.858, 5.773, -13.988], [-1.435, 3.197, -13.83], [1.522, 8.715, -12.809], [-1.807, 7.865, -12.842], [-5.979, 3.451, -12.592], [-6.027, 6.386, -12.509], [1.871, 5.678, -11.923], [-3.33, 3.596, -11.834], [-0.294, 3.832, -11.549], [-3.913, 7.671, -11.633], [3.608, 7.74, -11.468], [-0.023, 7.671, -11.391], [-3.83, 5.616, -10.442], [-0.012, 1.969, -10.104], [-3.781, 1.968, -10.15], [-3.83, 9.564, -10.181], [-0.028, 5.669, -10.108], [-2.011, 5.757, -8.884], [-5.701, 5.708, -8.907], [-1.917, 1.896, -8.751], [-1.9, 9.635, -8.835], [1.94, 5.694, -8.807], [-1.938, 7.684, -7.508], [1.921, 7.643, -7.461], [-1.929, 3.854, -7.468], [-5.768, 3.844, -7.474], [-5.736, 7.612, -7.496], [-0.014, 7.68, -6.128], [-3.849, 3.846, -6.111], [-3.838, 7.69, -6.118], [-7.69, 3.842, -6.114], [0.017, 3.841, -6.133], [0.0, 9.616, -4.76], [-3.846, 5.77, -4.76], [-3.846, 9.616, -4.76], [0.0, 1.923, -4.76], [0.0, 5.77, -4.76], [1.923, 5.77, -3.4], [-1.923, 1.923, -3.4], [-1.923, 5.77, -3.4], [-1.923, 9.616, -3.4], [-5.77, 5.77, -3.4], [1.923, 7.693, -2.04], [-1.923, 3.846, -2.04], [-1.923, 7.693, -2.04], [-5.77, 3.846, -2.04], [-5.77, 7.693, -2.04], [-3.846, 7.693, -0.68], [-7.693, 3.846, -0.68], [0.0, 3.846, -0.68], [0.0, 7.693, -0.68], [-3.846, 3.846, -0.68], [-3.846, 9.616, 0.68], [0.0, 1.923, 0.68], [0.0, 5.77, 0.68], [0.0, 9.616, 0.68], [-3.846, 5.77, 0.68], [-1.923, 5.77, 2.04], [-1.923, 9.616, 2.04], [-5.77, 5.77, 2.04], [1.923, 5.77, 2.04], [-1.923, 1.923, 2.04], [-1.923, 7.693, 3.4], [-5.77, 3.846, 3.4], [-5.77, 7.693, 3.4], [1.923, 7.693, 3.4], [-1.923, 3.846, 3.4], [0.0, 3.846, 4.76], [0.0, 7.693, 4.76], [-3.846, 3.846, 4.76], [-3.846, 7.693, 4.76], [-3.846, 11.539, 4.76], [0.033, 5.757, 6.132], [0.025, 9.625, 6.091], [-3.876, 5.77, 6.116], [-3.924, 9.598, 6.099], [-0.006, 1.954, 6.165], [-1.951, 9.665, 7.326], [-1.933, 5.696, 7.412], [1.904, 5.681, 7.566], [-1.956, 1.995, 7.522], [-5.757, 5.803, 7.576], [-1.888, 7.733, 8.554], [2.103, 7.677, 8.769], [-5.791, 3.8, 8.801], [-2.033, 3.871, 8.999], [1.762, 3.818, 9.127], [-3.434, 6.069, 9.694], [0.046, 7.709, 9.888], [-7.575, 3.868, 10.333], [-0.235, 3.354, 10.494], [-1.927, 9.228, 10.619], [-4.289, 3.921, 10.571], [-1.143, 6.0, 10.991], [-4.555, 8.022, 11.023], [-3.061, 2.031, 11.206], [1.889, 7.031, 11.392], [-5.643, 5.705, 12.249], [-2.128, 4.11, 12.401], [0.878, 4.931, 12.384], [-0.884, 1.383, 12.428], [-3.807, 9.972, 12.505], [-0.15, 7.912, 12.562], [-2.957, 6.949, 12.572], [-4.991, 3.104, 12.809], [-4.922, 7.898, 13.914], [-0.066, 3.136, 13.99], [-1.047, 5.959, 13.96], [-2.962, 2.184, 13.967], [1.848, 6.967, 13.964], [-3.943, 5.036, 14.023], [-2.022, 8.89, 14.042], [-6.841, 4.149, 14.074], [0.865, 5.033, 15.571], [-2.026, 4.085, 15.612], [-5.86, 6.017, 15.603], [-1.067, 1.214, 15.627], [-0.09, 7.929, 15.625], [-3.959, 9.847, 15.624], [-2.988, 6.976, 15.636], [-4.911, 3.123, 15.633], [-2.033, 8.897, 17.194], [-1.067, 6.006, 17.182], [1.814, 6.968, 17.18], [-4.916, 7.934, 17.181], [-3.946, 5.057, 17.197], [-2.984, 2.167, 17.195], [-0.103, 3.133, 17.19], [-6.84, 4.095, 17.202], [-2.99, 6.975, 18.789], [-2.027, 4.095, 18.792], [0.852, 5.058, 18.774], [-5.877, 6.019, 18.776], [-4.916, 3.13, 18.775], [-0.108, 7.934, 18.78], [-1.07, 1.207, 18.794], [-3.959, 9.859, 18.782], [-2.025, 8.898, 20.38], [-1.069, 6.019, 20.379], [1.812, 6.973, 20.376], [-4.918, 7.941, 20.376], [-3.956, 5.055, 20.372], [-2.995, 2.175, 20.377], [-0.107, 3.137, 20.372], [-6.838, 4.091, 20.368]]}}, {"contact_face": "(111)", "contact_strains_percent": [5.2, 1.2], "area_angstrom2": 88.8, "formula": "Re35Si103Ti43", "electron_barrier_eV": 0.19, "hole_barrier_eV": 0.93, "interface_energy_J_per_m2": 0.31, "rough_electron_barriers_at_the_semiconductors_upper_and_lower_faces_from_the_field_in_its_middle_eV": [0.09, 0.29], "depth_of_the_deepest_atom_whose_bonding_differs_from_the_bulks_angstrom": 4.1, "k_mesh": [4, 2, 1], "largest_force_eV_per_angstrom": 0.083, "relaxation_settled": true, "thickest_mixed_layer_angstrom": 2.1, "contact_atoms": 78, "contact_atoms_over_3.6_angstrom_from_the_semiconductors": 45, "structure_from_the_learned_potential": {"lattice_angstrom": [[-7.693, 0.0, 0.0], [-3.846, -11.539, 0.0], [-3.124, -0.837, 35.804]], "species": ["Re", "Re", "Re", "Re", "Re", "Ti", "Ti", "Ti", "Ti", "Ti", "Re", "Re", "Re", "Re", "Re", "Ti", "Ti", "Ti", "Ti", "Ti", "Si", "Si", "Si", "Si", "Si", "Si", "Si", "Si", "Si", "Si", "Ti", "Si", "Si", "Si", "Si", "Si", "Si", "Si", "Si", "Si", "Si", "Si", "Si", "Si", "Si", "Si", "Si", "Si", "Si", "Si", "Si", "Si", "Si", "Si", "Si", "Si", "Si", "Si", "Si", "Si", "Si", "Si", "Si", "Si", "Si", "Si", "Si", "Si", "Si", "Si", "Si", "Si", "Si", "Si", "Si", "Si", "Si", "Si", "Si", "Si", "Si", "Si", "Si", "Si", "Si", "Si", "Si", "Si", "Si", "Si", "Si", "Si", "Si", "Si", "Si", "Si", "Si", "Si", "Si", "Si", "Si", "Si", "Si", "Si", "Si", "Si", "Si", "Si", "Si", "Si", "Si", "Si", "Si", "Si", "Si", "Ti", "Ti", "Si", "Si", "Si", "Si", "Si", "Si", "Si", "Si", "Si", "Ti", "Ti", "Ti", "Ti", "Ti", "Re", "Re", "Re", "Re", "Re", "Ti", "Ti", "Ti", "Ti", "Ti", "Re", "Re", "Re", "Re", "Re", "Ti", "Ti", "Ti", "Ti", "Ti", "Re", "Re", "Re", "Re", "Re", "Ti", "Ti", "Ti", "Ti", "Ti", "Re", "Re", "Re", "Re", "Re", "Ti", "Ti", "Ti", "Ti", "Ti", "Re", "Re", "Re", "Re", "Re", "Ti", "Ti", "Ti", "Ti", "Ti"], "cartesian_positions_angstrom": [[-9.302, -7.198, -14.42], [-5.498, -0.29, -14.436], [-1.659, -2.578, -14.393], [-5.53, -9.486, -14.391], [-5.493, -4.924, -14.339], [-10.654, -9.514, -13.846], [-6.797, -2.564, -13.792], [-2.936, -0.276, -13.736], [-2.918, -4.884, -13.715], [-6.762, -7.2, -13.499], [-8.11, -9.574, -12.622], [-4.15, -7.262, -12.617], [-4.205, -2.633, -12.566], [-8.056, -4.802, -12.481], [-0.416, -0.179, -12.597], [-9.366, -7.126, -11.942], [-5.551, -0.3, -11.926], [-1.585, -2.377, -11.774], [-5.39, -5.018, -11.743], [-5.452, -9.404, -11.758], [-10.466, -9.346, -11.456], [-6.53, -2.834, -11.384], [-6.867, -11.452, -11.244], [-2.704, -4.524, -11.226], [-7.538, -6.229, -10.409], [-7.814, -8.786, -10.333], [-3.917, -1.849, -10.258], [-3.775, -6.428, -10.263], [-7.673, -1.05, -10.167], [-3.825, -10.291, -9.649], [-7.756, -3.756, -9.481], [-9.525, -5.886, -8.941], [-5.69, -5.806, -8.944], [-5.922, -9.536, -8.932], [-1.981, -1.934, -8.917], [-5.785, -1.832, -8.825], [-9.467, -9.581, -8.715], [-5.814, -3.858, -7.546], [-5.822, -11.512, -7.552], [-1.953, -3.904, -7.545], [-5.752, -7.673, -7.488], [-9.588, -7.668, -7.394], [-9.545, -11.519, -7.376], [-7.653, -7.685, -6.098], [-7.727, -3.861, -6.132], [-3.846, -7.682, -6.107], [-3.874, -3.846, -6.162], [-3.797, -0.012, -6.072], [-0.026, 0.017, -6.153], [-7.693, -5.77, -4.76], [-7.693, -1.923, -4.76], [-3.846, -5.77, -4.76], [-3.846, -1.923, -4.76], [-7.693, -9.616, -4.76], [-3.846, -9.616, -4.76], [-5.77, -9.616, -3.4], [-5.77, -5.77, -3.4], [-9.616, -9.616, -3.4], [-1.923, -5.77, -3.4], [-1.923, -1.923, -3.4], [-5.77, -1.923, -3.4], [-5.77, -7.693, -2.04], [-5.77, -3.846, -2.04], [-9.616, -7.693, -2.04], [-1.923, -3.846, -2.04], [-1.923, 0.0, -2.04], [-5.77, 0.0, -2.04], [0.0, 0.0, -0.68], [-3.846, -7.693, -0.68], [-3.846, 0.0, -0.68], [-7.693, -7.693, -0.68], [-7.693, -3.846, -0.68], [-3.846, -3.846, -0.68], [-3.846, -9.616, 0.68], [-3.846, -5.77, 0.68], [-7.693, -9.616, 0.68], [-7.693, -5.77, 0.68], [-7.693, -1.923, 0.68], [-3.846, -1.923, 0.68], [-5.77, -1.923, 2.04], [-9.616, -9.616, 2.04], [-1.923, -1.923, 2.04], [-5.77, -9.616, 2.04], [-5.77, -5.77, 2.04], [-1.923, -5.77, 2.04], [-5.77, 0.0, 3.4], [-9.616, -7.693, 3.4], [-1.923, 0.0, 3.4], [-5.77, -7.693, 3.4], [-5.77, -3.846, 3.4], [-1.923, -3.846, 3.4], [-3.846, -3.846, 4.76], [-3.846, 0.0, 4.76], [-7.693, -3.846, 4.76], [0.0, 0.0, 4.76], [-3.846, -7.693, 4.76], [-7.693, -7.693, 4.76], [-3.851, -1.938, 6.145], [-7.737, -9.605, 6.118], [-7.728, -1.946, 6.118], [-3.84, -9.607, 6.137], [-3.803, -5.768, 6.083], [-7.629, -5.757, 6.106], [-1.876, -5.744, 7.398], [-5.826, -9.585, 7.448], [-5.684, -5.752, 7.439], [-5.8, -2.046, 7.464], [-1.949, -1.981, 7.545], [-9.6, -9.585, 7.555], [-5.786, -0.116, 8.805], [-5.853, -7.597, 8.847], [-5.76, -11.495, 8.848], [-5.77, -3.963, 8.958], [-2.047, -4.021, 8.966], [-9.778, -7.449, 8.978], [-3.898, -9.26, 9.163], [-7.735, -2.202, 9.265], [-3.559, -5.627, 10.197], [-3.868, -0.253, 10.173], [-7.736, -7.106, 10.227], [-7.766, -4.597, 10.283], [-3.803, -11.356, 10.288], [-4.938, -3.311, 11.081], [-4.969, -8.097, 11.115], [-8.631, -9.862, 11.134], [-1.209, -1.494, 11.298], [-9.982, -7.847, 11.624], [-2.263, -3.636, 11.627], [-6.015, -10.425, 11.723], [-5.963, -5.728, 11.743], [-6.008, -1.049, 11.775], [-7.301, -3.347, 12.389], [-11.08, -10.218, 12.41], [-3.456, -1.234, 12.435], [-7.275, -8.079, 12.47], [-3.522, -5.718, 12.584], [-8.588, -5.724, 13.401], [-8.573, -10.331, 13.595], [-4.752, -3.431, 13.596], [-4.731, -8.023, 13.62], [-0.858, -1.067, 13.669], [-2.176, -3.437, 14.248], [-9.855, -7.993, 14.261], [-6.009, -10.341, 14.267], [-6.059, -5.728, 14.275], [-5.999, -1.093, 14.281], [-3.444, -10.302, 15.231], [-7.325, -8.021, 15.215], [-3.454, -5.72, 15.276], [-7.33, -3.42, 15.204], [-3.455, -1.122, 15.228], [-4.749, -8.026, 16.112], [-8.593, -5.724, 16.028], [-4.764, -3.415, 16.097], [-0.902, -1.111, 16.109], [-8.599, -10.33, 16.091], [-6.03, -1.107, 16.959], [-6.039, -10.334, 16.946], [-9.872, -8.014, 16.974], [-6.052, -5.723, 16.965], [-2.188, -3.437, 16.943], [-3.473, -10.337, 17.83], [-7.322, -8.033, 17.839], [-3.471, -5.726, 17.868], [-7.326, -3.428, 17.828], [-3.477, -1.112, 17.827], [-4.764, -3.424, 18.715], [-0.914, -1.121, 18.694], [-8.621, -10.326, 18.714], [-4.743, -8.023, 18.721], [-8.609, -5.743, 18.721], [-6.047, -1.114, 19.573], [-6.046, -10.344, 19.524], [-9.886, -8.027, 19.666], [-6.038, -5.731, 19.593], [-2.196, -3.433, 19.557], [-3.463, -5.73, 20.497], [-7.326, -3.439, 20.432], [-3.504, -1.106, 20.428], [-3.468, -10.337, 20.435], [-7.349, -8.028, 20.436]]}, "structure_relaxed_in_r2scan": {"lattice_angstrom": [[-7.693, 0.0, 0.0], [-3.846, -11.539, 0.0], [-3.134, -0.78, 35.811]], "species": ["Re", "Re", "Re", "Re", "Re", "Ti", "Ti", "Ti", "Ti", "Ti", "Re", "Re", "Re", "Re", "Re", "Ti", "Ti", "Ti", "Ti", "Ti", "Si", "Si", "Si", "Si", "Si", "Si", "Si", "Si", "Si", "Si", "Ti", "Si", "Si", "Si", "Si", "Si", "Si", "Si", "Si", "Si", "Si", "Si", "Si", "Si", "Si", "Si", "Si", "Si", "Si", "Si", "Si", "Si", "Si", "Si", "Si", "Si", "Si", "Si", "Si", "Si", "Si", "Si", "Si", "Si", "Si", "Si", "Si", "Si", "Si", "Si", "Si", "Si", "Si", "Si", "Si", "Si", "Si", "Si", "Si", "Si", "Si", "Si", "Si", "Si", "Si", "Si", "Si", "Si", "Si", "Si", "Si", "Si", "Si", "Si", "Si", "Si", "Si", "Si", "Si", "Si", "Si", "Si", "Si", "Si", "Si", "Si", "Si", "Si", "Si", "Si", "Si", "Si", "Si", "Si", "Si", "Ti", "Ti", "Si", "Si", "Si", "Si", "Si", "Si", "Si", "Si", "Si", "Ti", "Ti", "Ti", "Ti", "Ti", "Re", "Re", "Re", "Re", "Re", "Ti", "Ti", "Ti", "Ti", "Ti", "Re", "Re", "Re", "Re", "Re", "Ti", "Ti", "Ti", "Ti", "Ti", "Re", "Re", "Re", "Re", "Re", "Ti", "Ti", "Ti", "Ti", "Ti", "Re", "Re", "Re", "Re", "Re", "Ti", "Ti", "Ti", "Ti", "Ti", "Re", "Re", "Re", "Re", "Re", "Ti", "Ti", "Ti", "Ti", "Ti"], "cartesian_positions_angstrom": [[-9.347, -7.273, -14.456], [-5.514, -0.369, -14.481], [-1.672, -2.649, -14.422], [-5.545, -9.569, -14.418], [-5.509, -5.0, -14.385], [-10.682, -9.59, -13.897], [-6.81, -2.654, -13.811], [-2.939, -0.349, -13.761], [-2.947, -4.973, -13.727], [-6.797, -7.265, -13.553], [-8.146, -9.631, -12.628], [-4.205, -7.33, -12.632], [-4.23, -2.721, -12.58], [-8.082, -4.895, -12.527], [-0.397, -0.259, -12.665], [-9.421, -7.243, -12.004], [-5.532, -0.418, -11.991], [-1.566, -2.419, -11.772], [-5.434, -5.088, -11.79], [-5.479, -9.404, -11.738], [-10.562, -9.596, -11.536], [-6.589, -2.916, -11.401], [-6.858, -11.433, -11.26], [-2.684, -4.564, -11.216], [-7.589, -6.285, -10.466], [-7.783, -8.758, -10.387], [-3.912, -1.843, -10.312], [-3.817, -6.491, -10.284], [-7.677, -0.931, -10.209], [-3.767, -10.18, -9.52], [-7.842, -3.828, -9.549], [-9.578, -5.87, -8.933], [-5.732, -5.781, -8.98], [-5.929, -9.543, -8.926], [-1.956, -1.928, -8.954], [-5.807, -1.828, -8.897], [-9.367, -9.54, -8.673], [-5.818, -3.86, -7.558], [-5.809, -11.524, -7.554], [-1.969, -3.886, -7.522], [-5.766, -7.649, -7.51], [-9.57, -7.632, -7.374], [-9.518, -11.532, -7.406], [-7.642, -7.678, -6.084], [-7.722, -3.857, -6.138], [-3.854, -7.679, -6.119], [-3.889, -3.832, -6.16], [-3.786, -0.017, -6.072], [-0.004, 0.014, -6.162], [-7.693, -5.77, -4.76], [-7.693, -1.923, -4.76], [-3.846, -5.77, -4.76], [-3.846, -1.923, -4.76], [-7.693, -9.616, -4.76], [-3.846, -9.616, -4.76], [-5.77, -9.616, -3.4], [-5.77, -5.77, -3.4], [-9.616, -9.616, -3.4], [-1.923, -5.77, -3.4], [-1.923, -1.923, -3.4], [-5.77, -1.923, -3.4], [-5.77, -7.693, -2.04], [-5.77, -3.846, -2.04], [-9.616, -7.693, -2.04], [-1.923, -3.846, -2.04], [-1.923, 0.0, -2.04], [-5.77, 0.0, -2.04], [0.0, 0.0, -0.68], [-3.846, -7.693, -0.68], [-3.846, 0.0, -0.68], [-7.693, -7.693, -0.68], [-7.693, -3.846, -0.68], [-3.846, -3.846, -0.68], [-3.846, -9.616, 0.68], [-3.846, -5.77, 0.68], [-7.693, -9.616, 0.68], [-7.693, -5.77, 0.68], [-7.693, -1.923, 0.68], [-3.846, -1.923, 0.68], [-5.77, -1.923, 2.04], [-9.616, -9.616, 2.04], [-1.923, -1.923, 2.04], [-5.77, -9.616, 2.04], [-5.77, -5.77, 2.04], [-1.923, -5.77, 2.04], [-5.77, 0.0, 3.4], [-9.616, -7.693, 3.4], [-1.923, 0.0, 3.4], [-5.77, -7.693, 3.4], [-5.77, -3.846, 3.4], [-1.923, -3.846, 3.4], [-3.846, -3.846, 4.76], [-3.846, 0.0, 4.76], [-7.693, -3.846, 4.76], [0.0, 0.0, 4.76], [-3.846, -7.693, 4.76], [-7.693, -7.693, 4.76], [-3.84, -1.927, 6.134], [-7.734, -9.6, 6.125], [-7.714, -1.947, 6.127], [-3.856, -9.607, 6.132], [-3.798, -5.765, 6.092], [-7.629, -5.762, 6.103], [-1.872, -5.744, 7.416], [-5.831, -9.58, 7.467], [-5.688, -5.752, 7.451], [-5.766, -2.004, 7.464], [-1.952, -1.989, 7.54], [-9.615, -9.588, 7.532], [-5.803, -0.104, 8.86], [-5.801, -7.574, 8.908], [-5.781, -11.491, 8.854], [-5.73, -3.942, 8.956], [-2.048, -3.994, 8.957], [-9.781, -7.452, 8.994], [-3.849, -9.332, 9.169], [-7.716, -2.164, 9.246], [-3.555, -5.652, 10.164], [-3.862, -0.262, 10.215], [-7.725, -7.081, 10.24], [-7.726, -4.581, 10.268], [-3.849, -11.372, 10.36], [-4.885, -3.343, 11.109], [-4.9, -8.169, 11.161], [-8.641, -9.848, 11.119], [-1.201, -1.564, 11.313], [-9.944, -7.817, 11.612], [-2.223, -3.7, 11.647], [-6.043, -10.438, 11.765], [-5.969, -5.769, 11.795], [-6.017, -1.07, 11.8], [-7.288, -3.38, 12.409], [-11.085, -10.216, 12.432], [-3.431, -1.268, 12.444], [-7.265, -8.09, 12.462], [-3.524, -5.737, 12.561], [-8.585, -5.742, 13.454], [-8.576, -10.344, 13.6], [-4.744, -3.454, 13.618], [-4.728, -8.017, 13.642], [-0.849, -1.09, 13.677], [-2.174, -3.47, 14.264], [-9.865, -8.005, 14.269], [-6.007, -10.361, 14.287], [-6.05, -5.732, 14.299], [-5.997, -1.11, 14.301], [-3.442, -10.326, 15.237], [-7.329, -8.036, 15.221], [-3.45, -5.733, 15.277], [-7.321, -3.436, 15.224], [-3.455, -1.133, 15.229], [-4.76, -8.04, 16.131], [-8.602, -5.738, 16.067], [-4.767, -3.436, 16.116], [-0.901, -1.131, 16.123], [-8.605, -10.345, 16.1], [-6.032, -1.122, 16.954], [-6.048, -10.352, 16.927], [-9.882, -8.032, 16.963], [-6.057, -5.739, 16.963], [-2.197, -3.447, 16.931], [-3.486, -10.352, 17.822], [-7.341, -8.043, 17.823], [-3.488, -5.742, 17.858], [-7.337, -3.437, 17.83], [-3.487, -1.129, 17.812], [-4.779, -3.445, 18.721], [-0.928, -1.137, 18.697], [-8.643, -10.351, 18.712], [-4.771, -8.039, 18.712], [-8.63, -5.756, 18.722], [-6.065, -1.126, 19.543], [-6.074, -10.354, 19.485], [-9.915, -8.05, 19.628], [-6.062, -5.747, 19.571], [-2.21, -3.454, 19.531], [-3.503, -5.752, 20.468], [-7.345, -3.459, 20.422], [-3.528, -1.145, 20.402], [-3.496, -10.36, 20.424], [-7.395, -8.051, 20.417]]}}], "notes_on_the_results": {"notes": ["at electron barriers under 0.11 eV the Fermi level is inside r²SCAN's own conduction band, whose electrons may hold the barrier up", "in all of its cells the two crystals have mixed, so the interface isn't abrupt: the barrier there is that of the mixed layer found, and not of the contact's own crystal and face, and the interface energy includes the heat of that reaction, as far as this thin cell and short search let it go", "the search could add or remove atoms at the chemical potentials given, as if from a reservoir, and the interface energy includes what that gained; had the two crystals been their only source, with pure elements left over, the same cells would give 0.75 J/m², or less if those elements reacted in turn"]}, "run_times": ["structure search with the learned potential PET-MAD, 2 runs (167 to 181 atoms): 881 to 1,072 s each on 16 vCPUs (AMD EPYC).", "r²SCAN relaxation in our DFT code, 2 runs (167 to 181 atoms): 370 to 413 s each on 16 vCPUs (AMD EPYC, Intel Xeon).", "r²SCAN single point in our DFT code (167 atoms): 2,785 s on 16 vCPUs (Intel Xeon).", "r²SCAN single point in our DFT code (181 atoms): 349 s on 16 vCPUs (AMD EPYC)."]}